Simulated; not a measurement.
{"formula": "Sc12Ni6Bi", "space_group": "Im-3", "property": "optical response and colour of a metal", "method": {"name": "r²SCAN", "program": "dft", "known_error": "In our tests on 21 metals, its reflectance near 633 nm missed the measured one by 4 percentage points in the median, but by 19 to 28 in copper, TiN and AuAl₂, and in an earlier test by 38 in VN."}, "notes": ["The spectrum is that of independent particles, without local fields or spin–orbit coupling. The free electrons' damping isn't calculated, but taken as 0.1 eV. The transitions between bands are smeared by 0.1 eV, and their lifetimes, which would smooth peaks and dips, are left out.", "A reflectance is a flat surface's at normal incidence, and the colour is that of its mirror reflection in daylight. They and ε are means over polarisations. The film is free-standing and has that mean ε, and the sunlight is AM1.5G. The sphere is far smaller than the wavelength, and a value for a range is a mean over photon energy. The dip is the lowest clear local minimum from 390 to 750 nm, and its place is only rough.", "The lowest plasmon is taken as the first energy at which ε₁ rises through zero with an ε₂ under 2, or under 5 if that zero is sharp. The strongest peak of energy loss can lie far higher. Over 8 eV ε₁ often grazes zero, so the plasmon can be many eV wide, and another zero could have counted. Its energy hasn't been tested against measurement."], "values": {"unscreened_plasma_energy_of_free_electrons_eV": 1.73, "lowest_plasmon_eV": 13.58, "interband_onset_eV": null, "reflectance_percent": {"450 nm": 49, "550 nm": 53, "633 nm": 51, "650 nm": 49}, "permittivity_at_633_nm": {"ε1": 6.5, "ε2": 21}, "dip_in_reflectance": {"wavelength_nm": 670, "reflectance_percent": 48}, "interband_ε2": {"0.5 eV": 28, "0.75 eV": 50, "1 eV": 36, "1.25 eV": 34, "1.5 eV": 21, "2 eV": 23, "3 eV": 13, "5 eV": 7.8}, "colour_CIELAB": {"L*": 78, "a*": -2, "b*": 4, "C*": 4}, "sunlight_absorbed_by_an_opaque_piece_percent": 45, "daylight_through_a_10_nm_film_percent": 23, "absorption_of_a_small_sphere_in_water_um2_per_um3": {"400 to 700 nm": 16, "700 to 1350 nm": 5.6}, "mean_interband_ε2_from_800_to_2500_nm": 36}, "structure": {"cell": {"a": 9.055}, "sites": [["Sc", "24g", 0, 0.1896, 0.303], ["Ni", "12e", 0.131, 0, 0.5], ["Bi", "2a", 0, 0, 0]], "relaxed_in": "r²SCAN", "starting_structure": "a calculated one from the Alexandria database"}, "ground_state": {"method": "r²SCAN", "program": "dft", "energy_above_hull_meV_per_atom": 8, "magnetic_order": "none"}, "notes_on_the_results": {"notes": ["The mean ε₁ first rises through zero at 0.36 eV, but with an ε₂ of 33 that is too damped to count as a plasmon. The lowest zero that is sharp, or has little loss, is the plasmon at 13.58 eV.", "Up to 8 eV, the mean ε₂ of the transitions between bands has a local peak of 50 at 0.8 eV. It is already over 1 at 0.3 eV, the lowest energy that is looked at, so no onset is given. A clear window, in which it stays under 1 just above the plasmon, is looked for only where the plasmon lies under 5 eV.", "The absorption of a small sphere of it in water has no strong, clear peak between 0.5 and 5 eV, but rises to 69 μm² per μm³ by 5 eV. The sphere's plasmon needs ε₁ near −3.5 and a small ε₂."]}, "run_times": {"this_property": ["r²SCAN single point with independent-particle optics (19 atoms, 6×6×6 k-mesh, 197 empty bands, k·p interpolation between the k-points): 34 min on 4 vCPUs (AMD EPYC 9R45)."]}}